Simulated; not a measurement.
{"formula": "ThSe2", "space_group": "Pnma", "property": "spin–orbit splittings at the band edges", "method": {"name": "r²SCAN with spin–orbit coupling", "program": "dft", "known_error": "In our tests on 11 semiconductors with no atom heavier than tellurium, r²SCAN's split-off energies were typically 5% under the measured ones (in Carrier and Wei, arXiv:cond-mat/0403409), while its gaps are usually too narrow, and its spin splittings have had only one test against measurement (Sakano et al., arXiv:1205.3005)."}, "notes": ["The bands, and so the gap, were made self-consistent with spin–orbit coupling, with no atom moved.", "The crystal has an inversion, which with time reversal keeps every level twofold, so no band's spins are split.", "The remaining notes are on the crystal's structure and ground state.", "With spin–orbit coupling a gap in r²SCAN+rVV10 is usually too narrow, so it needn't be nearer the real one than the gap without."], "caution": "The crystal's structure or ground state is in some doubt; see the notes after the results.", "values": {"r²SCAN_gap_without_the_coupling_eV": 0.95, "r²SCAN_gap_with_the_coupling_eV": 0.79, "valence_top_at": "Γ", "conduction_bottom_at": "Γ", "valence_split_off_energy_eV": 0.68, "valence_spin_splitting_meV": 0, "valence_spin_splitting_coefficient_α_eV_Å": 0, "conduction_spin_splitting_meV": 0, "conduction_spin_splitting_coefficient_α_eV_Å": 0}, "structure": {"cell": {"a": 7.599, "b": 4.428, "c": 9.077}, "sites": [["Th", "4c", 0.2518, 0.25, 0.1213], ["Se", "4c", 0.0289, 0.25, 0.8357], ["Se", "4c", 0.1405, 0.25, 0.4298]], "relaxed_in": "r²SCAN+rVV10", "starting_structure": "a measured one from the Crystallography Open Database"}, "ground_state": {"method": "r²SCAN+rVV10", "program": "dft", "energy_above_hull_meV_per_atom": 0, "magnetic_order": "none"}, "notes_on_the_results": {"notes": ["Without the coupling, the valence edge at Γ has three levels within 142 meV. With it, the second pair of levels there lies 119 meV lower than the first, and the third 749 meV lower. That fits one threefold level which the crystal field has split, with a split-off energy of 681 meV, though the levels' orbitals weren't examined.", "Without the coupling, the conduction edge isn't a threefold level that lies clear of the other bands, so it gets no split-off energy.", "The remaining notes are on the crystal's structure and ground state.", "At its size, the gap in r²SCAN+rVV10 is typically 20 to 40% too narrow, by our tests, and can be under half the real one."]}, "run_times": {"this_property": ["r²SCAN single point, 2 runs (12 atoms): 11 s (45 k-points) and 20 s (120 k-points) on 4 vCPUs (AMD EPYC).", "r²SCAN single point with band energies (12 atoms, 72 k-points, bands at 102 k-points): 14 s on 16 vCPUs (AMD EPYC).", "r²SCAN single point with band energies (12 atoms, 72 k-points, bands at 4 k-points): 16 s on 4 vCPUs (AMD EPYC).", "r²SCAN+SOC single point with band energies (12 atoms, 54 k-points, with a search for the band edges over many further k-points): 21 s on 16 vCPUs (AMD EPYC).", "Together these used 12 vCPU-minutes."]}}